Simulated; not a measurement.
{"formula": "La4AsTe3", "space_group": "Cmmm", "property": "Bader charges", "method": {"name": "r²SCAN+rVV10, with Bader's analysis of the density", "program": "our DFT code", "known_error": "In our tests on over 100 crystals, our DFT code's and VASP's mean charges of an element differed by 0.01 e in the median, and by about 0.3 e at most, in perchlorates, where our DFT code's match a calculation with all the electrons."}, "notes": ["Sites are numbered by element in the order of the structure's list, and are given only where an element's atoms differ by 0.05 e or more.", "A Bader charge is not an oxidation state: in a salt it's usually smaller, and in an alloy it also counts how the atoms share the space.", "Our own script averages the atoms' charges, and gives any maximum of the density on a bond between two like atoms of a non-metal or metalloid to those atoms.", "Electrons between the atoms, as in an electride, count as an atom's unless the density has a maximum there.", "The values leave out spin–orbit coupling."], "values": {"mean_charges_e": {"La": 1.54, "As": -1.88, "Te": -1.42}, "charges_of_unlike_sites_e": {"Te1": -1.38, "Te2": -1.45}, "mean_basin_volumes_Å3": {"La": 24.4, "As": 36.4, "Te": 42.5}}, "structure": {"cell": {"a": 9.102, "b": 12.792, "c": 4.493}, "sites": [["La", "4g", 0.2717, 0, 0], ["La", "4j", 0, 0.2624, 0.5], ["As", "2c", 0.5, 0, 0.5], ["Te", "2d", 0, 0, 0.5], ["Te", "4e", 0.25, 0.25, 0]], "relaxed_in": "r²SCAN+rVV10", "starting_structure": "a calculated one from the Alexandria database"}, "ground_state": {"method": "r²SCAN+rVV10", "program": "our DFT code", "energy_above_hull_meV_per_atom": 3, "magnetic_order": "none"}, "run_times": {"this_property": ["Our DFT code, r²SCAN+rVV10 single point with Bader charges (8 atoms, 336 k-points): 15 s on 16 vCPUs (AMD EPYC)."]}}